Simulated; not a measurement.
{"formula": "Cu2TiAl", "space_group": "Fm-3m", "property": "vacancy", "of": {"defect": "Cu vacancy", "charge": 0}, "method": {"name": "r²SCAN supercell, relaxed in a fixed cell", "program": "dft", "known_error": "In 25 pure metals the vacancy's energy was 0.3 eV from the measured one on average and up to 1.1 eV off; no alloy or metallic compound was checked, and of magnetic compounds only two oxides, whose O vacancies were 0.3 and 0.9 eV too high."}, "notes": ["It is in a supercell of 64 atoms that repeats every 10.4 Å.", "In the compound the chemical potential of Cu is at most its element's, and wherever it is lower, the vacancy costs less by as much."], "values": {"formation_energy_with_its_atom_put_in_its_element_eV": 0.88, "the_same_with_no_atom_moved_eV": 1.06, "element_as": "fcc Cu (space group Fm-3m)", "change_of_net_moment_muB": 0.0}, "structure": {"cell": {"a": 5.98}, "sites": [["Cu", "8c", 0.25, 0.25, 0.25], ["Ti", "4a", 0, 0, 0], ["Al", "4b", 0.5, 0.5, 0.5]], "relaxed_in": "r²SCAN", "starting_structure": "a measured one from the Crystallography Open Database"}, "ground_state": {"method": "r²SCAN", "program": "dft", "energy_above_hull_meV_per_atom": 0, "magnetic_order": "none"}, "notes_on_the_results": {"notes": ["Relaxing moves the nearest atoms: 4 Ti by 0.15 Å inwards; 4 Al by 0.01 Å outwards; 6 Cu by 0.01 Å outwards.", "A learned potential (PET-OMat) gave DFT its first guess, and found no other low minimum by pushing the atoms around this vacancy."]}, "run_times": {"this_property": ["The learned potential PET-OMat, relaxations of a supercell with a vacancy (63 atoms, 1 defect position): 23 s on 16 vCPUs (AMD EPYC).", "r²SCAN relaxation in a fixed cell, 2 runs (3×3×3 k-mesh): 36 s (63 atoms, 3 steps) and 44 s (64 atoms, 4 steps) on 16 vCPUs (Intel Xeon).", "r²SCAN single point, 3 runs (63 atoms): from 51 s (3×3×3 k-mesh, spin-polarised) to 1.8 min (6×6×6 k-mesh) on 16 vCPUs (Intel Xeon), summing to 3.7 min.", "r²SCAN single point, 3 runs: from 5 s (4 atoms, 432 k-points) to 75 s (63 atoms, 3×3×3 k-mesh) on 4 vCPUs (Intel Xeon), summing to 88 s.", "Together these used 93 vCPU-minutes.", "Its runs, timed or not, include those on the perfect crystal, but not any shared ones behind its element's energy."]}}